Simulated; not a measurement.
{"formula": "Cu2CdSiSe3S", "space_group": "Cm", "property": "point defect", "of": {"defect": "F on S's site"}, "method": {"name": "HSE06 supercell at one k-point, with the atoms held where r²SCAN left them after a search in PBEsol, and corrected for its size", "program": "VASP 6.6.1, with our DFT code for the band gap and the permittivities, and pydefect 0.10.1 for the correction"}, "notes": ["Charges from +1 to −1 were calculated, in a supercell of 48 atoms whose images lie 10.4 Å apart. There, at one mean-value k-point, away from Γ, VASP relaxed eleven defect structures with PBEsol, and then, with r²SCAN, the best at each charge that the defect held. A relaxation stops, often at its first step in the second functional, once it is predicted to gain under 4 meV more in the first or 8 meV in the second, and that gain is counted. One that runs out of steps may have up to 50 meV left. The size correction (after Kumagai and Oba) uses a static permittivity of 10.1 to 11.2 by axis.", "Only the nearest neighbours are listed, so longer bonds may be left out.", "A shallow level's depth isn't the hybrid's own, since the model takes its mass and permittivity from the study in r²SCAN.", "The remaining notes are on the crystal's structure and ground state.", "r²SCAN puts Cu's and Ag's filled d levels too high, so such a compound's gap is typically 0.6 to 1.1 eV too narrow, and can close."], "values": {"host_band_gap_eV": 1.67, "stable_charges": [1, 0], "transition_levels": [{"charges": "+1/0", "above_valence_band_eV": 1.66, "below_conduction_band_eV": 0.02, "kind": "shallow donor"}]}, "structure": {"cell": {"a": 7.996, "b": 8.022, "c": 6.658, "beta": 126.3}, "sites": [["Cu", "4b", 0, 0.2357, 0], ["Cd", "2a", 0.4883, 0, 0.4791], ["Si", "2a", 0.9994, 0, 0.4806], ["Se", "2a", 0.6423, 0, 0.2172], ["Se", "4b", 0.1274, 0.2235, 0.7484], ["S", "2a", 0.0897, 0, 0.2321]], "relaxed_in": "r²SCAN", "starting_structure": "a calculated one from the Open Quantum Materials Database"}, "ground_state": {"method": "r²SCAN", "program": "our DFT code", "energy_above_hull_meV_per_atom": 7, "magnetic_order": "none"}, "notes_on_the_results": {"notes": ["VASP then ran HSE06 on three of the defect's structures and on the perfect cell, with the atoms held. Those are the states that were stable in r²SCAN or might become so, and the hybrid hasn't tested any other charge. The valence-band top is the perfect cell's highest level, moved by r²SCAN's step from its k-point to the true top, and the gap of 1.7 eV is HSE06's by our DFT code.", "As the Fermi level rises through the gap, the defect's charge goes from +1 to 0. (+1/0) is shallow: no deeper state of its electron was found, and a hydrogen-like model with a calculated band mass of 0.16 free-electron masses binds it by roughly 0.018 eV. No negative state was found to be stable in the gap (though the crossing (+1/−1) lies only 0.02 eV inside the conduction band).", "Counting from the valence-band top, the study from r²SCAN's energies, in the same gap, has (+1/−1) at 1.52 eV.", "At a charge of +1, it has 1 Si at 1.62 Å, where S had 1 Si at 2.16 Å, 2 Cu at 2.27 Å and 1 Cd at 2.58 Å (of which 2 Cu are now 3.40 to 3.46 Å away and 1 Cd is now 3.32 Å away), and lies 0.7 Å off the site, and 2 Cu atoms have moved 0.7 to 0.8 Å away from the defect's site."], "on_the_method": {"known_error": "Twenty donors' levels were 0.13 eV from measured ones on average, but the eight deeper than 0.1 eV were 0.3 off and the worst 1.2."}}, "run_times": {"this_property": ["Our DFT code, r²SCAN single point (8 atoms, 60 k-points): 9 s on 4 vCPUs (AMD EPYC).", "Our DFT code, HSE06 single point with band energies (8 atoms, 100 k-points, bands at 2 k-points): 2.0 min on 16 vCPUs (Intel Xeon).", "Our DFT code, r²SCAN single point with band energies (8 atoms, 5×5×5 k-mesh, bands at 4 k-points): 28 s on 4 vCPUs (Intel Xeon).", "Our DFT code, r²SCAN DFPT Γ-point phonons, permittivity and Born charges with their ground state (8 atoms, 128 k-points, 432-point k-mesh for the density and further k-points of its own for the field's response): 2.2 min on 16 vCPUs (AMD EPYC).", "pydefect, finite-size charge corrections, 12 runs: 2 to 3 s each on 4 vCPUs (Intel Xeon), summing to 29 s.", "Its runs, timed or not, include those on the perfect crystal, and the semilocal search for the defect's structures."]}}